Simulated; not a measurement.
{"formula": "CaPtCuGa2", "space_group": "I-4m2", "property": "optical response and colour of a metal", "method": {"name": "r²SCAN", "program": "dft", "known_error": "In our tests on 21 metals, its reflectance near 633 nm missed the measured one by 4 percentage points in the median, but by 19 to 28 in copper, TiN and AuAl₂, and in an earlier test by 38 in VN."}, "notes": ["The spectrum is that of independent particles, without local fields or spin–orbit coupling. The free electrons' damping isn't calculated, but taken as 0.1 eV. The transitions between bands are smeared by 0.1 eV, and their lifetimes, which would smooth peaks and dips, are left out.", "A reflectance is a flat surface's at normal incidence, and the colour is that of its mirror reflection in daylight. They and ε are means over polarisations. The film is free-standing and has that mean ε, and the sunlight is AM1.5G. The sphere is far smaller than the wavelength, and a value for a range is a mean over photon energy.", "r²SCAN puts the filled d bands of Cu too high, so any transitions from them begin too low, in a true metal by some tenths of an eV.", "The lowest plasmon is taken as the first energy at which ε₁ rises through zero with an ε₂ under 2, or under 5 if that zero is sharp. The strongest peak of energy loss can lie far higher. Over 8 eV ε₁ often grazes zero, so the plasmon can be many eV wide, and another zero could have counted. Its energy hasn't been tested against measurement."], "structure": {"cell": {"a": 4.19, "c": 10.368}, "sites": [["Ca", "2a", 0, 0, 0], ["Pt", "2c", 0, 0.5, 0.25], ["Cu", "2d", 0, 0.5, 0.75], ["Ga", "4e", 0, 0, 0.377]], "relaxed_in": "r²SCAN", "starting_structure": "a calculated one from the Alexandria database"}, "values": {"unscreened_plasma_energy_of_free_electrons_eV": 6.07, "least_unscreened_plasma_energy_over_polarisations_eV": 5.55, "polarisation_of_plasmon_and_onset": "across c", "lowest_plasmon_eV": 13.72, "interband_onset_eV": null, "reflectance_percent": {"450 nm": 51, "550 nm": 68, "633 nm": 74, "650 nm": 75}, "permittivity_at_633_nm": {"ε1": -12, "ε2": 8.7}, "interband_ε2": {"0.5 eV": 86, "0.75 eV": 50, "1 eV": 30, "1.25 eV": 20, "1.5 eV": 14, "2 eV": 7.9, "3 eV": 4.7, "5 eV": 6.7}, "plasmonic_quality_−ε1/ε2_at_633_nm": 1.4, "colour_CIELAB": {"L*": 86, "a*": -2, "b*": 14, "C*": 14}, "sunlight_absorbed_by_an_opaque_piece_percent": 27, "daylight_through_a_10_nm_film_percent": 43, "width_of_hyperbolic_range_eV": 0.0, "absorption_of_a_small_sphere_in_water_um2_per_um3": {"400 to 700 nm": 36, "700 to 1350 nm": 3.5}, "mean_interband_ε2_from_800_to_2500_nm": 37}, "ground_state": {"method": "r²SCAN", "program": "dft", "energy_above_hull_meV_per_atom": 70, "magnetic_order": "none"}, "notes_on_the_results": {"notes": ["The free electrons' plasma energy is 6.07 eV (6.3 across c and 5.5 along c). The plasmon is given for light polarised across c, where the crystal conducts best. That polarisation's ε₁ first rises through zero at 3.96 eV, but with an ε₂ of 5.5 that is too damped to count as a plasmon. The lowest zero that is sharp, or has little loss, is the plasmon at 13.72 eV.", "Up to 8 eV, the mean ε₂ of the transitions between bands has local peaks of 85 at 0.5 eV and 7.4 at 4.6 eV. For light polarised across c, the ε₂ of the transitions between bands is already over 1 at 0.3 eV, the lowest energy that is looked at, so no onset is given. A clear window, in which it stays under 1 just above the plasmon, is looked for only where the plasmon lies under 5 eV.", "At 633 nm, depending on the polarisation, it reflects 73% across c and 76% along c, a contrast of 3 points.", "Between 0.5 and 5 eV, a small sphere of it in water absorbs with its most prominent peak at 2.83 eV, where its cross-section for each volume is 63 μm² per μm³ and ε is −2.7 + 3.5i for the polarisation that absorbs most. The sphere's plasmon needs ε₁ near −3.5 and a small ε₂.", "From 3.11 eV to 3.95 eV, ε₁ is negative for one polarisation and positive for another, and that is the widest of several such stretches. But to count as hyperbolic it has to be larger in size than ε₂ in both, and no such range is 0.05 eV wide. Within that stretch it comes nearest at 3.22 eV, where ε is −1.3 + 5.7i across c and 0.88 + 3.7i along c."]}, "run_times": {"this_property": ["r²SCAN single point with independent-particle optics (5 atoms, 864 k-points, 77 bands, k·p interpolation between the k-points): 99 s on 4 vCPUs (Intel Xeon)."]}}